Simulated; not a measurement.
{"formula": "LiPuF4", "space_group": "I4_1/a", "property": "relaxed structure and formation energy", "method": {"name": "r²SCAN", "program": "dft", "known_error": "On compounds of Pa to Cm in our tests, with or without rVV10, it missed over 50 measured formation enthalpies by 0.07 to 0.08 eV per atom and 147 volumes by 2.2% on average."}, "notes": ["A learned potential took the relaxation's first steps, and DFT finished it. No distortion of lower symmetry was looked for, except any that an order of spins or orbitals brings, so the crystal may be unstable against one.", "The values with spin–orbit coupling rest on a further run, with no atom moved and the spins started along c. All the others leave it out. With Pa to Cm we haven't tested the coupling's effect on the formation energy against measurement, and it can differ much between functionals and between programs.", "The hull is built from a list of measured and predicted phases of these elements, in the same method. Most of those were relaxed by a learned potential and then loosely by DFT, which in a few left the potential's cell as it was.", "In our tests the cohesive energies of Th to Cm missed by up to 1 eV per atom.", "The density takes Pu's mass number as 244.", "The formation energy is relative to bcc Li, distorted δ-Pu (not its usual form, antiferromagnetic in r²SCAN, unlike the real metal) and F₂ molecules.", "Our list of phases has no other structure of this formula, so none was compared.", "A partly filled 5f shell has several states in r²SCAN, and a calculation can end in one that is up to 0.1 eV per atom above the lowest, with another gap and another ranking of the magnetic orders.", "The moments on plutonium are the spins alone, without the orbital moment, which opposes the spin and is usually as large or larger. The real moments on plutonium, and their order, may be quite different, or they may vanish. With five 5f electrons plutonium's real moment is about 1 μB at most, and with six it is zero, so a larger spin here doesn't mean a larger real moment.", "Plutonium has no stable isotope, so this crystal is radioactive.", "With spin–orbit coupling a gap in r²SCAN is usually too narrow, so it needn't be nearer the real one than the gap without.", "r²SCAN can choose the wrong magnetic order, or give one to a crystal that really has none."], "structure": {"origin_choice": 2, "cell": {"a": 5.272, "c": 11.392}, "sites": [["Li", "4a", 0, 0.25, 0.125], ["Pu", "4b", 0, 0.25, 0.625], ["F", "16f", 0.1603, 0.0189, 0.7916]], "relaxed_in": "r²SCAN", "before_relaxation": {"source": "a calculated one from the Alexandria database", "space_group": "I4_1/a", "origin_choice": 2, "cell": {"a": 5.354, "c": 11.396}, "sites": [["Li", "4a", 0, 0.25, 0.125], ["Pu", "4b", 0, 0.25, 0.625], ["F", "16f", 0.1657, 0.0199, 0.7904]]}}, "values": {"formation_energy_eV_per_atom": -3.806, "energy_above_hull_meV_per_atom": 46, "cohesive_energy_eV_per_atom": 5.2, "band_gap_eV": 1.03, "gap_is_direct": true, "least_direct_gap_eV": 1.03, "density_g_per_cm3": 6.86, "volume_Å3_per_atom": 13.19, "magnetic_order": "antiferromagnetic", "kind_of_order_is_decided_in_this_method": true, "net_moment_μB_per_formula_unit": 0.0, "formation_energy_with_spin_orbit_eV_per_atom": -3.785, "band_gap_with_spin_orbit_eV": 0.86, "dimensions_of_bonding": 3, "is_polar": false, "nearest_neighbours_Å": {"Li–F": 1.9, "Pu–F": 2.37}, "neighbours": {"Li": "4 F at 1.90 Å [LiF₄ tetrahedron, angles 104 to 120°]", "Pu": "8 F (4 at 2.37 and 4 at 2.41 Å) [PuF₈ triangular dodecahedron]", "F": "1 Li at 1.90 Å and 2 Pu at 2.37 and 2.41 Å"}, "shortest_distances_of_other_pairs_Å": {"Li–Pu": 3.73, "Li–Li": 3.88, "Pu–Pu": 3.88}, "lowest_mixture_of_other_formulas": [{"formula": "PuF3", "space_group": "P6_3cm", "share_of_atoms": 0.667, "formation_energy_eV_per_atom": -4.194, "structure_is_by_analogy": true}, {"formula": "LiF", "space_group": "Fm-3m", "share_of_atoms": 0.333, "formation_energy_eV_per_atom": -3.171, "structure_is_from": "the Materials Project"}], "energy_above_that_mixture_meV_per_atom": 46}, "notes_on_the_results": {"notes": ["Through its 4 F, Li shares corners with 8 Pu. Through its 8 F, Pu shares edges with 4 Pu, and corners with 8 Li.", "A distortion to a lower symmetry strains the crystal by up to 0.8% and shifts atoms by up to 0.06 Å, which is averaged out in the structure that is given. Before that averaging, Pu has 8 F at 2.35 to 2.44 Å.", "The band gap is direct, at the zone-boundary point k = (0.5, 0, 0.5). The conduction bands are as low at the zone-boundary point k = (0, 0, 1), to within 0.01 eV. r²SCAN puts the filled 5f levels of plutonium too high and the empty ones too low, so the real gap may be much wider than r²SCAN's, as it was by 1.5 to 2 eV in our tests of three dioxides. Here k is in the reciprocal axes of the conventional cell."]}, "run_times": {"relaxation_and_ground_state": ["The learned potential PET-OMat, first guess at the structure, which DFT may not use (12 atoms): 8 s on 4 vCPUs (AMD EPYC).", "r²SCAN single point, 8 runs (12 atoms, spin-polarised): from 21 s to 80 s (both of those: 75 k-points, light settings) on 4 vCPUs (Intel Xeon), summing to 6.3 min.", "r²SCAN single point, 16 runs (spin-polarised): from 15 s (24 atoms, 64 k-points, light settings) to 8.2 min (24 atoms, 128 k-points) on 16 vCPUs, summing to 31 min.", "r²SCAN relaxation, 5 runs (spin-polarised): from 40 s (12 atoms, 245 k-points, 6 steps) to 17 min (24 atoms, 128 k-points, 9 steps) on 16 vCPUs, summing to 39 min.", "r²SCAN relaxation (24 atoms, 60 k-points, spin-polarised, 8 steps): 8.0 min on 32 vCPUs (Intel Xeon).", "r²SCAN relaxation, with its SCF unconverged (24 atoms, 60 k-points, spin-polarised): 79 s on 16 vCPUs (AMD EPYC).", "r²SCAN single point with band energies, 2 runs (12 atoms, 294 k-points, spin-polarised): 94 s (bands at 203 k-points) and 3.0 min (bands at 44 k-points) on 16 vCPUs.", "r²SCAN single point with band energies (12 atoms, 36 k-points, bands at 14 k-points, spin-polarised): 98 s on 4 vCPUs (Intel Xeon).", "r²SCAN+SOC single point with band energies, 2 runs (12 atoms, 36 k-points): 1.7 min (bands at 14 k-points) and 8.5 min (with a search for the band edges over many further k-points) on 16 vCPUs (Intel Xeon).", "Together these used 28 vCPU-hours."]}}